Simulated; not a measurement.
{"formula": "Ca3SiO5", "space_group": "R3m", "property": "orbital make-up of the electronic states", "method": {"name": "r²SCAN, with Löwdin's projections of the states", "program": "our DFT code", "known_error": "In our tests on 61 crystals, our DFT code and VASP agreed within 0.05 eV on a centre and 1 point on a share nine times in ten, but another choice of orbitals often changes a share by 10 to 60% of itself, and typically moves a centre by 0.1 eV, or by 0.3 for an early metal's d and 0.7 for a metal's p."}, "notes": ["Our DFT code projects the states on free atoms' orbitals, made orthogonal by Löwdin's method, and our own script averages over energy, so counts and shares are approximate.", "A shell's centre is the mean energy of the middle 80% of its filled states, over all its element's atoms, and its marks are the means around their 10% and 90% points. Its count includes its share of the bonds, so a formally empty shell has one too.", "What a shell has below the lowest energy that is counted, as in the 2s bands of N, O and F, is left out, so its count can be short.", "Energies are from the valence-band top, and states are counted down to −12 eV. A shell may have gaps between its marks, so its centre is a mean and needn't be a level. Weight in a distant band can pull a mark far out, and the centre too.", "The shares of the highest filled and the lowest empty state are means over any states that are degenerate with them. Those within 0.3 eV can differ, since a flatter band nearby can outweigh that state.", "The empty d shell of Ca is projected on for the shares, and not for the counts.", "The d shell of Ca is wide enough to take in part of the neighbours' states, so its weight in the filled states can be too high.", "The remaining notes are on the crystal's structure and ground state.", "The gap in r²SCAN is typically 20 to 30% too narrow, by our tests."], "caution": "Some of these results are doubtful; see the notes after them.", "values": {"filled_shells": {"Si 3p": {"electrons_per_atom": 0.9, "centre_eV": -4.47, "lower_mark_eV": -4.7, "upper_mark_eV": -3.3}, "O 2p": {"electrons_per_atom": 5.3, "centre_eV": -2.55, "lower_mark_eV": -4.9, "upper_mark_eV": -0.9}}, "shares_within_0.3_eV_of_the_valence_band_top_percent": {"O 2p": 89, "Ca 3d": 8, "the rest": 3}, "shares_within_0.3_eV_of_the_conduction_band_bottom_percent": {"Ca 3d": 10, "O 2p": 3, "Si 3p": 1, "the rest": 87}, "shares_of_the_highest_filled_state_percent": {"O 2p": 92, "Ca 3d": 6, "the rest": 2}, "shares_of_the_lowest_empty_state_percent": {"Ca 3d": 8, "Si 3p": 1, "the rest": 91}}, "structure": {"cell": {"a": 7.119, "c": 25.142}, "sites": [["Ca", "9b", 0.1504, 0.8496, 0], ["Ca", "9b", 0.1663, 0.8337, 0.7769], ["Ca", "9b", 0.1829, 0.8171, 0.5547], ["Si", "3a", 0, 0, 0.2239], ["Si", "3a", 0, 0, 0.4379], ["Si", "3a", 0, 0, 0.6587], ["O", "3a", 0, 0, 0.059], ["O", "3a", 0, 0, 0.1595], ["O", "3a", 0, 0, 0.3721], ["O", "3a", 0, 0, 0.5928], ["O", "3a", 0, 0, 0.8294], ["O", "3a", 0, 0, 0.945], ["O", "9b", 0.1239, 0.8761, 0.6816], ["O", "9b", 0.125, 0.875, 0.4599], ["O", "9b", 0.208, 0.792, 0.9109]], "relaxed_in": "r²SCAN", "starting_structure": "a calculated one from the Materials Project"}, "ground_state": {"method": "r²SCAN", "program": "our DFT code", "energy_above_hull_meV_per_atom": 52, "magnetic_order": "none"}, "notes_on_the_results": {"notes": ["The rest of the states lies in shells that aren't named, such as most elements' outer s, or in no orbital, as between the atoms. At the conduction-band bottom it is so large that the named shells are a poor description. Most metals' empty p shells aren't projected on, so their neighbours' counts and shares take in part of that weight.", "The remaining notes are on the crystal's structure and ground state.", "Another structure of this formula, one from the Materials Project in space group P-1, lies 36 meV per atom below the crystal."]}, "run_times": {"this_property": ["Our DFT code, r²SCAN single point with density of states, 2 runs (27 atoms, 5×5×5 k-mesh, 10×10×10 k-mesh for the density of states): 55 to 96 s each on 16 vCPUs.", "Of these, the runs added for the analysis of the shells used 26 vCPU-minutes.", "Of these, the runs added for the analysis of the band edges used 15 vCPU-minutes."]}}